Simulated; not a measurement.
{"formula": "LaS2", "space_group": "Pnma", "property": "surface energy and band edges", "of": {"face": "(1 0 0)", "termination": "half a plane of S, with half a plane of S at 1.68 Å, LaS at 1.91 Å, LaS at 3.91 Å and S at 4.12 Å beneath it as cut"}, "method": {"name": "r²SCAN on a slab, with HSE06 for the band edges that are marked so", "program": "dft", "known_error": "In our tests on ten faces, ionisation energies were on average 0.4 eV off in HSE06 and 0.8 in r²SCAN, and up to 1.1 and 1.7 too low (MgO), and seven faces' affinities 0.3 and 0.4 eV off on average, and up to 0.9 and 1.2; the surface energy is untested."}, "notes": ["The cut isn't flat, but goes round some atoms.", "The cut breaks 17.5 La–S (2.91 to 3.17 Å) bonds per nm², for the two new faces together.", "The slab is bare and stoichiometric. A learned potential (PET-OMat) chose its cut and starting positions, from which r²SCAN relaxed it, with its middle held. A reconstruction may have been missed."], "values": {"surface_energy_J_per_m2": 0.73, "ionisation_energy_eV": 5.4, "electron_affinity_eV": 4.48, "ionisation_energy_hse06_eV": 5.74, "electron_affinity_hse06_eV": 4.43, "gap_at_face_eV": 0.92, "tensile_surface_stress_averaged_over_directions_N_per_m": 0.2, "outer_atoms_move_out_from_slab_middle_A": {"S": -0.12}}, "structure": {"cell": {"a": 8.183, "b": 16.423, "c": 4.165}, "sites": [["La", "8d", 0.13, 0.1117, 0.216], ["S", "4c", 0.0995, 0.25, 0.6592], ["S", "4c", 0.3939, 0.25, 0.143], ["S", "8d", 0.1255, 0.5672, 0.2378]], "relaxed_in": "r²SCAN", "starting_structure": "a measured one from the Crystallography Open Database", "slab": {"atoms": 72, "thickness_A": 24.5, "surface_cell": {"a": 4.16, "b": 16.42, "gamma": 90.0}}}, "ground_state": {"method": "r²SCAN", "program": "dft", "energy_above_hull_meV_per_atom": 0, "magnetic_order": "none"}, "notes_on_the_results": {"notes": ["Another cut of this face gives 0.75 J/m².", "The remaining notes are on the crystal's structure and ground state.", "At its size, the gap in r²SCAN is typically 20 to 40% too narrow, by our tests, and can be under half the real one."]}, "run_times": {"this_property": ["The learned potential PET-OMat, first guess at the structure, which DFT may not use (24 atoms): 11 s on 4 vCPUs (AMD EPYC).", "The learned potential PET-OMat, screening and relaxations of candidate slabs, 3 runs (at most 128 atoms): from 37 s (1 face) to 3.7 min (16 faces) on 16 vCPUs (Intel Xeon), summing to 5.0 min.", "r²SCAN relaxation in a fixed cell, 10 runs (cell with vacuum): from 15 s (24 atoms, 18 k-points, 5 steps) to 2.4 min (144 atoms, 4 k-points, 6 steps) on 16 vCPUs (AMD EPYC), summing to 12 min.", "r²SCAN single point, 16 runs: from 10 s (48 atoms, 4 k-points, cell with vacuum) to 2.3 min (144 atoms, 6 k-points, cell with vacuum) on 16 vCPUs (AMD EPYC), summing to 10 min.", "r²SCAN single point, 2 runs (cell with vacuum): 14 s (24 atoms, 8 k-points) and 23 s (48 atoms, 4 k-points) on 4 vCPUs (AMD EPYC).", "r²SCAN single point with band energies, 5 runs (cell with vacuum): from 68 s (48 atoms, 28 k-points, bands at 26 k-points) to 5.0 min (144 atoms, 6 k-points, bands at 12 k-points) on 16 vCPUs (AMD EPYC), summing to 13 min.", "r²SCAN single point with band energies, 2 runs (24 atoms, bands at 1 k-point): 24 s (30 k-points) and 29 s (32 k-points) on 4 vCPUs (AMD EPYC).", "HSE06 single point with band energies (24 atoms, 30 k-points, bands at 1 k-point): 36 s on 32 vCPUs (AMD EPYC).", "HSE06 single point, 5 runs (cell with vacuum): from 37 s (24 atoms, 8 k-points) to 4.1 min (96 atoms, 2 k-points) on 16 vCPUs (AMD EPYC), summing to 11 min.", "Together these used 14 vCPU-hours.", "These runs were for 5 cuts of its faces together."]}}